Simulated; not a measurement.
{"formula": "C2H9GeNO", "space_group": "Pnma", "property": "relaxed structure and formation energy", "method": {"name": "r²SCAN+rVV10", "program": "dft", "known_error": "On molecular and organic crystals with hydrogen in our tests, none with a Hubbard U, it put 14 formation energies 0.1 eV per atom below their measured enthalpies, and made volumes 5% too small, on average. Its competing phases and elements may have used any of our builds. Put on one zero, their energies agreed within 0.13 meV per atom in nine of ten, but about one magnetic run in fifty ended in another state."}, "notes": ["The hull is built from a list of measured and predicted phases of these elements, in the same method. Most of those were relaxed by a learned potential and then loosely by DFT, which in a few left the potential's cell as it was.", "The formation energy leaves out zero-point energy, which matters with so much hydrogen.", "The cohesive energy is relative to free atoms, and not to free molecules.", "An organic compound can lie far above the hull and still keep, since its bonds change only over high barriers.", "The groups are judged by their atoms' distances, and leave out bonds to metals.", "A label such as H1 counts that element's sites, in the structure's order.", "The formation energy is relative to N₂ molecules, H₂ molecules, diamond Ge, graphite and O₂ molecules.", "Our list of phases has no other structure of this formula, so none was compared.", "In a crystal of molecules, the gap in r²SCAN+rVV10 was typically 35 to 45% narrower than by G₀W₀ in our tests."], "structure": {"cell": {"a": 7.913, "b": 9.465, "c": 6.941}, "sites": [["N", "4c", 0.244, 0.25, 0.1089], ["H", "4c", 0.1302, 0.25, 0.5773], ["H", "8d", 0.0123, 0.6152, 0.1448], ["H", "8d", 0.0414, 0.6198, 0.661], ["H", "8d", 0.2013, 0.6202, 0.8411], ["H", "8d", 0.2379, 0.5309, 0.6204], ["Ge", "4c", 0.0725, 0.25, 0.7863], ["C", "8d", 0.1784, 0.6231, 0.686], ["O", "4c", 0.2796, 0.25, 0.9034]], "relaxed_in": "r²SCAN+rVV10", "before_relaxation": {"source": "a measured one from the Crystallography Open Database", "space_group": "Pnma", "cell": {"a": 8.128, "b": 9.704, "c": 7.072}, "sites": [["N", "4c", 0.2338, 0.25, 0.1076], ["H", "4c", 0.119, 0.25, 0.593], ["H", "8d", 0.01, 0.633, 0.151], ["H", "8d", 0.075, 0.62, 0.662], ["H", "8d", 0.217, 0.623, 0.824], ["H", "8d", 0.243, 0.55, 0.627], ["Ge", "4c", 0.0713, 0.25, 0.7907], ["C", "8d", 0.1896, 0.6264, 0.6832], ["O", "4c", 0.271, 0.25, 0.9056]]}}, "values": {"formation_energy_eV_per_atom": -0.113, "energy_above_hull_meV_per_atom": 333, "cohesive_energy_eV_per_atom": 3.55, "band_gap_eV": 3.86, "gap_is_direct": false, "least_direct_gap_eV": 3.9, "density_g_per_cm3": 1.73, "volume_Å3_per_atom": 9.28, "magnetic_order": "none", "covalent_groups_of_non_metals_per_formula_unit": {"C2H6NO": 1}, "dimensions_of_bonding": 0, "is_polar": false, "nearest_neighbours_Å": {"H–C": 1.09, "N–C": 1.45, "N–O": 1.45, "H–Ge": 1.52}, "neighbours": {"N": "2 C at 1.45 Å and 1 O at 1.45 Å", "H1 and H2": "1 Ge at 1.52 Å", "H3, H4 and H5": "1 C at 1.09 to 1.10 Å", "Ge": "3 H at 1.52 Å and 1 O at 1.83 Å [GeH₃O, with angles of 99, 105, 114 and 116°]", "C": "3 H (2 at 1.09 and 1 at 1.10 Å) and 1 N at 1.45 Å", "O": "1 N at 1.45 Å and 1 Ge at 1.83 Å (N–O–Ge 105°)"}, "shortest_distances_of_other_pairs_Å": {"Ge–Ge": 3.99}, "lowest_mixture_of_other_formulas": [{"formula": "CH4", "space_group": "I-43m", "share_of_atoms": 0.536, "formation_energy_eV_per_atom": -0.258, "structure_is_from": "the Materials Project"}, {"formula": "NH3", "space_group": "P2_13", "share_of_atoms": 0.286, "formation_energy_eV_per_atom": -0.365, "structure_is_from": "the Materials Project"}, {"formula": "GeO2", "space_group": "P4_2/mnm", "share_of_atoms": 0.107, "formation_energy_eV_per_atom": -1.903, "structure_is_from": "the Materials Project"}, {"formula": "C", "share_of_atoms": 0.036}, {"formula": "Ge", "share_of_atoms": 0.036}], "energy_above_that_mixture_meV_per_atom": 333}, "measured": ["Measured at 153 K: a = 8.128 Å, b = 9.704 Å and c = 7.072 Å (Mitzel et al., Inorganic Chemistry, 2001; COD 4319239). The relaxed volume is 6.8% smaller. In the measured cell, the relaxed fractional coordinates put every atom but H within 0.10 Å of its measured place, and every H within 0.28 Å. A measured place of H is often rough, above all where it was found with X-rays, which hardly see H and put it too near the atom that it is bonded to.", "Measured: volume 9.96 Å³/atom (153 K, diffraction)."], "notes_on_the_results": {"notes": ["DFT reaches this structure both by itself and after a learned potential has taken the relaxation's first steps. No distortion of lower symmetry was looked for, except any that an order of spins or orbitals brings, so the crystal may be unstable against one.", "Its volume ends 7% smaller than in the measured structure from which it began. The calculation leaves out thermal and zero-point expansion.", "The strongest bonds, judged by their lengths, form separate GeC₂ONH₉ groups, and the shortest contact between those is H–H at 2.42 Å. Between atoms other than H it is Ge–O at 2.67 Å.", "The relaxed crystal is itself among the listed phases, and the Materials Project or the COD lists a sample in its space group.", "No moments survive from a start with parallel spins.", "The band gap is indirect, from the zone-boundary point k = (0, 0.5, 0) to a point near k = (0, 0, 0.15). The least direct gap lies at a point near k = (0, 0, 0.08). Here k is in the reciprocal axes of the conventional cell."]}, "run_times": {"relaxation_and_ground_state": ["The learned potential PET-MAD, first guess at the structure, which DFT may not use (56 atoms): 24 s on 4 vCPUs (AMD EPYC).", "r²SCAN+rVV10 single point, 2 runs (56 atoms, 24 k-points, spin-polarised): 12 to 13 s each on 16 vCPUs (AMD EPYC).", "r²SCAN+rVV10 relaxation, 4 runs (56 atoms): from 16 s (18 k-points, 8 steps) to 23 s (24 k-points, 13 steps) on 16 vCPUs (AMD EPYC), summing to 78 s.", "r²SCAN+rVV10 single point with band energies, 3 runs (56 atoms, 24 k-points): from 7 s (bands at 7 k-points) to 12 s (bands at 22 k-points) on 16 vCPUs (AMD EPYC), summing to 30 s.", "Together these used 37 vCPU-minutes."]}}